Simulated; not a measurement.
{"formula": "HfO2", "space_group": "Pca2_1", "property": "point defect", "of": {"defect": "V on Hf's site"}, "method": {"name": "r²SCAN supercell at one k-point, searched from several starting structures in PBEsol, relaxed in VASP, given its energies by single points in our DFT code, corrected for its size, and set against HSE06's band edges, with VASP's changes of energy in a larger supercell of 192 atoms", "program": "VASP 6.6.1 for the supercells' structures, with our DFT code for their energies, our DFT code for the band edges and the permittivity, and pydefect 0.10.1 for the correction", "known_error": "Twenty-nine levels of Ti to Cu, nearly all in tetrahedral semiconductors, were 0.2 eV from measured ones on average, but both in gaps of over 3.5 eV were 0.8 too high; formation energies were 0.5 eV off for Schottky and Frenkel pairs, nearly all in halides, and a like calculation of neutral oxygen vacancies was 0.8 eV off; those tests had no larger supercell. This method failed a later check on 3d metals on a host atom's site, though it would have passed without the cases in Ge. It missed 8 of 35 measured levels, and we allowed at most a fifth. With each missed one put at a band edge, it was off by 19% of the gap on average, and a guess of mid-gap by 23%. That leaves out 10 more, which it hadn't been run for. Of the 19 in hosts other than Ge it missed 1, and was off by 10%, against that guess's 24%. All those tests but the oxygen vacancies' had VASP's energies for the supercells, and not our DFT code's. The cells weren't relaxed again in our DFT code, which would usually change the energies only slightly. A capture's relaxation and emission peak are more sensitive to that."}, "notes": ["Charges from +1 to −3 were calculated, in a supercell of 96 atoms whose images lie 10.5 Å apart. There, at one mean-value k-point, away from Γ, VASP relaxed 48 defect structures with PBEsol, and then, with r²SCAN, the best at each charge that the defect held. A relaxation stops, often at its first step in the second functional, once it is predicted to gain under 4 meV more in the first or 8 meV in the second, and that gain is counted. One that runs out of steps may have up to 50 meV left. The size correction (after Kumagai and Oba) uses a static permittivity of 19 to 24 by axis.", "The remaining notes are on the crystal's structure and ground state.", "The gap in r²SCAN is typically 20 to 30% too narrow, by our tests."], "caution": "Some of these results are doubtful; see the notes after them.", "structure": {"cell": {"a": 5.247, "b": 5.031, "c": 5.06}, "sites": [["Hf", "4a", 0.0325, 0.233, 0], ["O", "4a", 0.133, 0.43, 0.3602], ["O", "4a", 0.2321, 0.9611, 0.7499]], "relaxed_in": "r²SCAN", "starting_structure": "a calculated one from the Materials Project"}, "values": {"host_band_gap_eV": 6.08, "stable_charges": [1, 0, -1, -2], "further_charges_may_be_stable": true, "transition_levels": [{"charges": "+1/0", "above_valence_band_eV": 2.17, "below_conduction_band_eV": 3.91}, {"charges": "0/-1", "above_valence_band_eV": 2.76, "below_conduction_band_eV": 3.32}, {"charges": "-1/-2", "above_valence_band_eV": 4.55, "below_conduction_band_eV": 1.53}], "formation_energy_with_fermi_level_at_valence_band_top_eV": {"+1": -1.23, "0": 0.94, "-1": 3.7, "-2": 8.25}, "formation_energy_with_fermi_level_in_mid_gap_eV": 0.66, "growth_for_these_energies": {"favours_the_defect": "most", "chemical_potentials_from_elements_at_0_K_eV": {"V": -3.81, "Hf": -7.27}, "in_equilibrium_with": ["solid V₈O₁₅ from the Materials Project", "solid HfV₂O₇ from the Materials Project"]}, "unpaired_electrons": {"+1": 0, "0": 1, "-1": 2, "-2": 3}, "capture_of_a_carrier": {"charge_before": 0, "captures": "electron", "zero_phonon_line_eV": 3.32, "relaxation_energy_eV": 1.35, "mean_phonon_energy_meV": 68, "huang_rhys_factor": 19.9, "classical_barrier_to_nonradiative_capture_eV": 0.73, "emission_peak_if_radiative_eV": 1.98, "emission_width_at_300_K_eV": 0.76}}, "ground_state": {"method": "r²SCAN", "program": "our DFT code", "energy_above_hull_meV_per_atom": 20, "magnetic_order": "none"}, "notes_on_the_results": {"notes": ["Aligned by the mean electrostatic potential, HSE06's valence-band top lies 0.71 eV below r²SCAN's, and its conduction-band bottom 0.47 eV above r²SCAN's, whose gap is 4.90 eV with the supercell's settings. These values leave out spin–orbit coupling, which narrows the ground state's gap by 0.05 eV. Unless it is said below, a deep level stays put while those edges move, so its depth changes by that edge's shift.", "The formation energies and levels are from single points in our DFT code with r²SCAN, at the same k-point, on the structures that VASP relaxed: the perfect cell's and the defect's at charges of +1, 0, −1, −2 and −3. The elements' energies are our DFT code's too, as the chemical potentials are. The structures, the spins, the orbitals that decide which states count, the changes in the larger supercell and the relaxation that follows a capture are VASP's. So are r²SCAN's own gap and band edges above, and the energy by which the perfect crystal traps a carrier, which therefore compares only roughly with the energies here.", "With r²SCAN, VASP also relaxed the states that are stable or nearly so in a larger supercell, of 192 atoms whose images lie 14.3 Å apart, and corrected them likewise. That changed their energies by +0.03 eV at +1, +0.01 eV at 0, +0.01 eV at −1 and +0.01 eV at −2. The results include those changes, while the structures, the relaxation that follows a capture and any other state's energy are the first cell's. Counting from the valence-band top, the first cell alone gave (+1/0) at 2.19 eV; (0/−1) at 2.76 eV; (−1/−2) at 4.55 eV.", "At a charge of +1, it has 6 O at 1.73 to 2.22 Å, where Hf had 7 O at 2.03 to 2.24 Å (of which 1 O is now 2.78 Å away). At a charge of 0, with one unpaired electron and 89% of the atoms' spin on one V, it has 6 O at 1.77 to 2.18 Å, where Hf had 7 O at 2.03 to 2.24 Å (of which 1 O is now 2.76 Å away). At a charge of −1, with two unpaired electrons and 97% of the atoms' spin on one V, it has 7 O at 2.04 to 2.41 Å, where Hf had 7 O at 2.03 to 2.24 Å. At a charge of −2, with three unpaired electrons and 95% of the atoms' spin on one V, it has 6 O at 2.10 to 2.34 Å, where Hf had 7 O at 2.03 to 2.24 Å (of which 1 O is now 2.73 Å away), and lies 0.3 Å off the site.", "At a charge of 0 the defect can capture an electron from the conduction-band bottom, which frees 3.32 eV. The atoms then move, by 3.4 amu^½ Å in mass-weighted distance, and give 1.35 eV to phonons, so the emission peaks at 1.98 eV. Of that relaxation, 0.34 eV is the correction for the cell's size, mostly for the ions' polarisation beyond it. The motion and its forces are only those within the cell. By the forces that set off that motion, the phonons' mean energy is 68 meV, and so the Huang–Rhys factor is 20. That makes the band 0.71 eV wide at half its height in the cold, and 0.76 eV at 300 K. The two states' parabolas cross 0.73 eV up, which is the classical barrier to capture without light. Any error in HSE06's gap passes into these energies. Stiff modes rule the phonons' mean energy, so the Huang–Rhys factor is a lower bound. This isn't the light of a transition within V's own d or f shells, which wasn't calculated. The electron is taken from its band's edge, though by this method it first traps itself in this crystal, by 0.36 eV, which would lower the zero-phonon line by as much. In our tests in GaN, this method's emission peaks were 0.15 to 0.9 eV too low.", "Where V has a partly filled d or f shell, its levels are less sure, since r²SCAN misplaces such a shell. At a charge of −3 a state with two unpaired electrons lay lowest in PBEsol, but had some of its charge in a band. So the one that was kept, with no unpaired electrons, may be an excited state, and that charge more stable than it seems.", "With the Fermi level at the valence-band top, the formation energy is 15.47 eV at a charge of −3. By these runs that charge is never stable, and in a larger cell the defect may not keep it.", "O₂ is taken as no richer than at 1000 K and 1 bar, and all else is at 0 K. With the Fermi level less than 1.23 eV above the valence-band top, or less than 2.38 eV below the conduction-band bottom, its energy is below zero, so it would form until it had pushed the Fermi level back.", "Only the nearest neighbours are listed, so longer bonds may be left out. HSE06 often makes so wide a gap too narrow, by a few tenths of an eV or, in the widest, by over 2 eV, so levels may lie further from one edge or both than is given, and one just inside the true gap may be missed. The edges' error also passes into the formation energies of charged states, and of those with a shallow or localised carrier.", "The remaining notes are on the crystal's structure and ground state.", "The crystal lies 20 meV per atom above another structure of this formula, a measured one (COD 1528988) in space group P2_1/c."]}, "run_times": {"this_property": ["Our DFT code, r²SCAN single point, 7 runs: from 13 s (12 atoms, 96 k-points) to 3.7 min (96 atoms, 1 k-point, spin-polarised, charged cell) on 4 vCPUs, summing to 12 min.", "Our DFT code, HSE06 single point with band energies (12 atoms, 36 k-points, bands at 10 k-points): 60 s on 16 vCPUs (AMD EPYC).", "Our DFT code, r²SCAN single point with band energies (12 atoms, 128 k-points, bands at 4 k-points): 17 s on 4 vCPUs (AMD EPYC).", "Our DFT code, r²SCAN DFPT Γ-point phonons, permittivity and Born charges with their ground state (12 atoms, 96 k-points, further k-points of its own for the field's response): 32 s on 16 vCPUs (AMD EPYC).", "pydefect, finite-size charge corrections, 54 runs: 2 to 3 s each on 4 vCPUs, summing to 2.0 min.", "Its runs, timed or not, include those on the perfect crystal, and any on an element, but not those behind its hull of competing phases."]}}